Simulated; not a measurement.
{"formula": "MnF3", "space_group": "C2/c", "property": "magnetic ordering temperature, exchange couplings and magnons", "method": {"name": "r²SCAN+U (U = 1.7 eV on Mn) fit to collinear orders' energies, with a classical Monte Carlo", "program": "The DFT code and UppASD 6.0.2", "known_error": "On oxides and fluorides with a U it was mostly too low, and came within a quarter of the measured ordering temperature for 7 of 9 in our first test but only 1 of 11 in a second, where it gave 0.1 to 2 times the measured one, and it was far too high for a ferromagnetic iodide."}, "notes": ["The couplings are from the energies of collinear orders, with the relaxed crystal held. 27 runs were made, in cells of up to 32 atoms. The k-meshes have 48 to 180 points.", "The Curie–Weiss temperature is much rougher than an ordering temperature, and can have the wrong sign where couplings compete.", "A coupling's neighbours are the number of such pairs that an atom of its first site has, on average.", "With the same couplings, quantum spins S would have mean-field and Curie–Weiss temperatures (S + 1)/S times as large as these classical ones.", "With a U the couplings and magnons may still be too strong. Classical spins order too low, which can hide that in the temperature.", "The remaining notes are on the crystal's structure and ground state.", "In our tests on five chlorides and bromides, the gap in r²SCAN with a U was up to 1.5 eV too narrow. We have tested no fluoride, whose gap may be several eV too narrow.", "r²SCAN+U can choose the wrong magnetic order, or give one to a crystal that really has none."], "caution": "Some of these results are doubtful; see the notes after them.", "values": {"curie_temperature_K": 144, "mean_field_temperature_K": 216, "curie_weiss_temperature_K": 216, "model_keeps_the_order": true, "magnon_bandwidth_meV": 58, "spin_wave_stiffness_meV_Å2": 52, "exchange_stiffness_pJ_per_m": 1.6, "mean_spins_with_what_they_induce_μB": {"Mn": 4.0}, "chief_couplings": [{"pair": "Mn–Mn", "distance_Å": 3.64, "neighbours": 2, "J_meV": 4.2}, {"pair": "Mn–Mn", "distance_Å": 3.74, "neighbours": 4, "J_meV": 12.3}, {"pair": "Mn–Mn", "distance_Å": 5.05, "neighbours": 2, "J_meV": 0.33}, {"pair": "Mn–Mn", "distance_Å": 5.12, "neighbours": 2, "J_meV": -0.47}, {"pair": "Mn–Mn", "distance_Å": 5.32, "neighbours": 2, "J_meV": 0.3}, {"pair": "Mn–Mn", "distance_Å": 7.48, "neighbours": 2, "J_meV": -1.1}]}, "measured": ["The measured magnetic order is antiferromagnetic, in a layered pattern, as in LaMnO₃, by neutron diffraction (Wollan et al., Physical Review, 1958).", "A real order can be non-collinear, or repeat over a longer distance than any of the few arrangements that are calculated.", "Measured: Curie-Weiss temperature 8 K (Curie-Weiss fit above about 50 K, magnetic susceptibility).", "Measured: Curie-Weiss temperature 8 K."], "structure": {"cell": {"a": 8.902, "b": 5.048, "c": 5.514, "beta": 125.23}, "sites": [["Mn", "4c", 0.25, 0.25, 0], ["F", "4e", 0, 0.6304, 0.25], ["F", "8f", 0.1929, 0.0378, 0.2606]], "relaxed_in": "r²SCAN+U (U = 1.7 eV on Mn)", "starting_structure": "a measured one from the Crystallography Open Database"}, "ground_state": {"method": "r²SCAN+U", "program": "dft", "energy_above_hull_meV_per_atom": 0, "magnetic_order": "ferromagnetic"}, "notes_on_the_results": {"notes": ["They are fitted to E = −Σ J e·e over pairs of unit vectors, so a positive J favours parallel spins. There are 14 couplings, out to 7.5 Å, which take in those of longer bonds. Of the couplings, 8 are too small to tell from none, and taken as none. The fit misses the energies by 0.34 meV per spin, where those energies span 58 meV per spin. With only 7 of the couplings it misses by 0.87, so the others may be standing in for something else, and the results are rough.", "All of one atom's couplings add up to: Mn +55.9 meV.", "In the model this order is stable against every small turn, so no spiral, canting or other order lies lower.", "The magnons are from linear spin-wave theory without anisotropy. Their stiffness is the geometric mean of three principal values that run from 26 to 78 meV Å²."]}, "run_times": {"this_property": ["r²SCAN+U single point, 25 runs (spin-polarised): from 8 s (16 atoms, 100 k-points) to 94 s (32 atoms, 48 k-points) on 16 vCPUs, summing to 15 min.", "r²SCAN+U single point, 2 runs (8 atoms, 180 k-points, spin-polarised): 38 to 51 s each on 4 vCPUs (Intel Xeon).", "UppASD, classical Heisenberg Monte Carlo temperature scan with the model's ground state and spin waves (2 spins and 14 couplings per cell, supercells of some thousands of spins): 22 s on 16 vCPUs (AMD EPYC).", "Together these used 4.1 vCPU-hours."]}}